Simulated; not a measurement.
{"formula": "V13Rh3", "space_group": "Amm2", "property": "Bader charges", "method": {"name": "r²SCAN, with Bader's analysis of the density", "program": "our DFT code", "known_error": "In our tests on over 100 crystals, our DFT code's and VASP's mean charges of an element differed by 0.01 e in the median, and by about 0.3 e at most, in perchlorates, where our DFT code's match a calculation with all the electrons."}, "notes": ["Sites are numbered by element in the order of the structure's list, and are given only where an element's atoms differ by 0.05 e or more.", "A Bader charge is not an oxidation state: in a salt it's usually smaller, and in an alloy it also counts how the atoms share the space.", "Our own script averages the atoms' charges, and gives any maximum of the density on a bond between two like atoms of a non-metal or metalloid to those atoms.", "Electrons between the atoms, as in an electride, count as an atom's unless the density has a maximum there."], "structure": {"cell": {"a": 5.952, "b": 8.439, "c": 8.411}, "sites": [["V", "2a", 0, 0, 0], ["V", "2a", 0, 0, 0.495], ["V", "2b", 0.5, 0, 0.0014], ["V", "4c", 0.247, 0, 0.2422], ["V", "4d", 0, 0.2428, 0.2468], ["V", "4e", 0.5, 0.2486, 0.7449], ["V", "8f", 0.249, 0.2495, 0.9972], ["Rh", "2b", 0.5, 0, 0.4815], ["Rh", "4c", 0.2446, 0, 0.7518]], "relaxed_in": "r²SCAN", "starting_structure": "a calculated one from the Alexandria database"}, "values": {"mean_charges_e": {"V": 0.32, "Rh": -1.41}, "charges_of_unlike_sites_e": {"V1": 0.3, "V2": 0.43, "V3": 0.3, "V4": 0.17, "V5": 0.29, "V6": 0.45, "V7": 0.34, "Rh1": -1.46, "Rh2": -1.38}, "mean_basin_volumes_Å3": {"V": 12.0, "Rh": 18.6}}, "ground_state": {"method": "r²SCAN", "program": "our DFT code", "energy_above_hull_meV_per_atom": 26, "magnetic_order": "none"}, "run_times": {"this_property": ["Our DFT code, r²SCAN single point with Bader charges (16 atoms, 420 k-points): 41 s on 16 vCPUs (AMD EPYC)."]}}